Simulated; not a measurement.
{"formula": "C15H11Cl2NO2", "space_group": "P-1", "property": "Bader charges", "method": {"name": "r²SCAN+rVV10, with Bader's analysis of the density", "program": "our DFT code", "known_error": "In our tests on over 100 crystals, our DFT code's and VASP's mean charges of an element differed by 0.01 e in the median, and by about 0.3 e at most, in perchlorates, where our DFT code's match a calculation with all the electrons."}, "notes": ["Sites are numbered by element in the order of the structure's list, and are given only where an element's atoms differ by 0.05 e or more.", "A Bader charge is not an oxidation state: in a salt it's usually smaller, and in an alloy it also counts how the atoms share the space.", "Our own script averages the atoms' charges, and gives any maximum of the density on a bond between two like atoms of a non-metal or metalloid to those atoms.", "The remaining notes are on the crystal's structure and ground state.", "In a crystal of molecules, the gap in r²SCAN+rVV10 was typically 35 to 45% narrower than by G₀W₀ in our tests."], "structure": {"cell": {"a": 5.932, "b": 9.845, "c": 11.604, "alpha": 83.22, "beta": 77.62, "gamma": 81.85}, "sites": [["C", "2i", 0.0122, 0.1034, 0.2647], ["C", "2i", 0.0281, 0.5661, 0.3473], ["C", "2i", 0.0701, 0.2203, 0.1855], ["C", "2i", 0.0808, 0.1996, 0.7265], ["C", "2i", 0.0977, 0.6659, 0.8215], ["C", "2i", 0.1043, 0.8417, 0.3122], ["C", "2i", 0.1148, 0.338, 0.7109], ["C", "2i", 0.1825, 0.9798, 0.2748], ["C", "2i", 0.2066, 0.6082, 0.3904], ["C", "2i", 0.2086, 0.8932, 0.6623], ["C", "2i", 0.2475, 0.7448, 0.3709], ["C", "2i", 0.3165, 0.6651, 0.7491], ["C", "2i", 0.3692, 0.7775, 0.6685], ["C", "2i", 0.372, 0.3036, 0.0207], ["C", "2i", 0.3785, 0.7296, 0.0429], ["H", "2i", -0.0013, 0.5417, 0.6408], ["H", "2i", 0.0575, 0.578, 0.8836], ["H", "2i", 0.1918, 0.1255, 0.7726], ["H", "2i", 0.2515, 0.371, 0.746], ["H", "2i", 0.2535, 0.9809, 0.6002], ["H", "2i", 0.3153, 0.5333, 0.4373], ["H", "2i", 0.279, 0.6494, 0.0299], ["H", "2i", 0.3922, 0.7782, 0.3988], ["H", "2i", 0.3781, 0.7281, 0.137], ["H", "2i", 0.405, 0.1342, 0.1377], ["H", "2i", 0.4454, 0.5762, 0.7559], ["O", "2i", 0.2622, 0.4078, 0.9824], ["O", "2i", 0.3935, 0.987, 0.2494], ["N", "2i", 0.2922, 0.2162, 0.1151], ["Cl", "2i", 0.2321, 0.8924, 0.9981], ["Cl", "2i", 0.3599, 0.2273, 0.4259]], "relaxed_in": "r²SCAN+rVV10", "starting_structure": "a measured one from the Crystallography Open Database"}, "values": {"mean_charges_e": {"C": 0.19, "H": 0.13, "O": -1.2, "N": -1.36, "Cl": -0.27}, "charges_of_unlike_sites_e": {"C1": -0.01, "C2": -0.04, "C3": 0.43, "C4": -0.04, "C5": 0.0, "C6": -0.06, "C7": -0.03, "C8": 0.99, "C9": -0.04, "C10": 0.02, "C11": -0.05, "C12": 0.0, "C13": 0.05, "C14": 1.56, "C15": 0.07, "H1": 0.07, "H2": 0.16, "H3": 0.1, "H4": 0.06, "H5": 0.09, "H6": 0.05, "H7": 0.13, "H8": 0.09, "H9": 0.11, "H10": 0.51, "H11": 0.08}, "mean_basin_volumes_Å3": {"C": 9.9, "H": 5.9, "O": 17.7, "N": 13.6, "Cl": 28.8}}, "ground_state": {"method": "r²SCAN+rVV10", "program": "our DFT code", "energy_above_hull_meV_per_atom": 260, "magnetic_order": "none"}, "notes_on_the_results": {"notes": ["The remaining notes are on the crystal's structure and ground state.", "Its volume ends 7% smaller than in the measured structure from which it began. The calculation leaves out thermal and zero-point expansion."]}, "run_times": {"this_property": ["Our DFT code, r²SCAN+rVV10 single point with Bader charges (62 atoms, 72 k-points): 60 s on 16 vCPUs (Intel Xeon)."]}}